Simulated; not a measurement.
{"formula": "PuO(PO4)", "space_group": "Pnma", "property": "relaxed structure and formation energy", "method": {"name": "r²SCAN+U (U = 1 eV on Pu)", "program": "dft", "known_error": "On 18 oxides and halides of Np and Pu in our tests, each left out of the fit of its elements' energies, it missed measured formation enthalpies by 0.04 eV per atom on average, but, partly against estimated enthalpies, it put some halides 0.05 to 0.27 too low."}, "notes": ["A learned potential took the relaxation's first steps, and DFT finished it. No distortion of lower symmetry was looked for, except any that an order of spins or orbitals brings, so the crystal may be unstable against one.", "The values with spin–orbit coupling rest on a further run, with no atom moved and the spins started along c. All the others leave it out.", "The hull is built from a list of measured and predicted phases of these elements, in the same method. Most of those were relaxed by a learned potential and then loosely by DFT, which in a few left the potential's cell as it was.", "The energies of the metals with a U, and of O₂, F₂ and Cl₂, each have a shift that is fitted to measured formation enthalpies.", "The density takes Pu's mass number as 244.", "A label such as O1 counts that element's sites, in the structure's order.", "The formation energy is relative to Pu's fitted energy, black P (measured enthalpies usually start from red P or else from white P, which lies higher) and O₂'s fitted energy.", "The moments on plutonium are the spins alone, without the orbital moment, which opposes the spin and is usually as large or larger. The real moments on plutonium, and their order, may be quite different, or they may vanish.", "Plutonium has no stable isotope, so this crystal is radioactive.", "Its gap is called direct or indirect in the zone of the magnetic cell, which is twice as large as the crystal's primitive cell and folds its bands.", "The formation energy isn't corrected for spin–orbit coupling.", "In our tests on NpO₂ and PuO₂, the gap in r²SCAN+U was 0.9 to 1.4 eV too narrow (against the measured gaps in McCleskey et al., J. Appl. Phys. 113, 013515, 2013).", "With spin–orbit coupling a gap in r²SCAN+U is usually too narrow, so it needn't be nearer the real one than the gap without.", "r²SCAN+U can choose the wrong magnetic order, or give one to a crystal that really has none."], "caution": "Some of these results are doubtful; see the notes after them.", "values": {"formation_energy_eV_per_atom": -2.733, "energy_above_hull_meV_per_atom": 112, "band_gap_eV": 1.61, "gap_is_direct": false, "least_direct_gap_eV": 1.66, "density_g_per_cm3": 5.81, "volume_Å3_per_atom": 14.5, "magnetic_order": "antiferromagnetic", "kind_of_order_is_decided_in_this_method": true, "net_moment_μB_per_formula_unit": 0.0, "band_gap_with_spin_orbit_eV": 1.38, "dimensions_of_bonding": 3, "is_polar": false, "nearest_neighbours_Å": {"P–O": 1.53, "Pu–O": 2.04}, "neighbours": {"Pu": "6 O at 2.04 to 2.19 Å [PuO₆ octahedron, angles 87 to 95°]", "P": "4 O (2 at 1.53, 1 at 1.54 and 1 at 1.55 Å)", "O1": "1 P at 1.55 Å and 1 Pu at 2.17 Å", "O2": "1 P at 1.54 Å and 1 Pu at 2.18 Å", "O3": "2 Pu at 2.04 and 2.05 Å (149° apart)", "O4": "1 P at 1.53 Å and 1 Pu at 2.19 Å"}, "shortest_distances_of_other_pairs_Å": {"Pu–Pu": 3.94}, "lowest_mixture_of_other_formulas": [{"formula": "Pu2O(PO4)2", "space_group": "Cmce", "share_of_atoms": 0.929, "formation_energy_eV_per_atom": -3.032, "structure_is_by_analogy": true}, {"formula": "O2", "share_of_atoms": 0.071}], "energy_above_that_mixture_meV_per_atom": 83}, "structure": {"cell": {"a": 7.872, "b": 6.853, "c": 7.524}, "sites": [["Pu", "4c", 0.1214, 0.25, 0.2536], ["P", "4c", 0.3762, 0.25, 0.6411], ["O", "4c", 0.0359, 0.25, 0.9792], ["O", "4c", 0.2138, 0.25, 0.5271], ["O", "4c", 0.3695, 0.25, 0.1778], ["O", "8d", 0.1208, 0.5688, 0.2601]], "relaxed_in": "r²SCAN+U (U = 1 eV on Pu)", "before_relaxation": {"source": "a calculated one from the Alexandria database", "space_group": "Pnma", "cell": {"a": 7.925, "b": 6.917, "c": 7.833}, "sites": [["Pu", "4c", 0.1257, 0.25, 0.249], ["P", "4c", 0.3754, 0.25, 0.6278], ["O", "4c", 0.0378, 0.25, 0.9854], ["O", "4c", 0.2151, 0.25, 0.5133], ["O", "4c", 0.3752, 0.25, 0.183], ["O", "8d", 0.1239, 0.5686, 0.2422]]}}, "notes_on_the_results": {"notes": ["Through its 6 O, Pu shares corners with 2 Pu (Pu–O–Pu 149°) and 4 P. Through its 4 O, P shares corners with 4 Pu.", "The crystal lies 112 meV per atom above another structure of this formula, one built by analogy with a form of UPO₅, in space group P-1. That structure has a formation energy of −2.845 eV per atom and 14.9 Å³ per atom, and is listed with 28 atoms in its primitive cell. On its own mesh of k-points, that structure's gap is 1.9 eV in r²SCAN+U (a full calculation may find another magnetic order, and a gap that differs by about 1 eV).", "Occupations of the f shells' natural orbitals, out of 1 for each spin, with U = 1 eV on Pu: Pu, majority 0.98 × 3, 0.39, 0.25, 0.24, 0.04 and minority 0.23, 0.17, 0.16, 0.09, 0.07, 0.05, 0.00. These 5f orbitals are found without spin–orbit coupling, which would mix them, so the real states are combinations of them.", "The electrons with a U may settle in several states, and this is the lowest that a search found in this cell.", "Its band edges weren't searched for again with spin–orbit coupling, so its gap with that may be too wide."]}, "run_times": {"relaxation_and_ground_state": ["The learned potential PET-OMat, first guess at the structure, which DFT may not use (28 atoms): 11 s on 4 vCPUs (AMD EPYC).", "r²SCAN+U single point, 2 runs (28 atoms, 24 k-points, spin-polarised): 3.3 to 3.7 min each on 4 vCPUs (Intel Xeon).", "r²SCAN+U single point, 28 runs: from 25 s (28 atoms, 24 k-points, spin-polarised) to 8.9 min (28 atoms, 96 k-points, spin-polarised) on 16 vCPUs, summing to 68 min.", "r²SCAN+U search for the lowest filling of the orbitals, 2 runs (28 atoms, 8 k-points, spin-polarised, light settings): 4.2 to 13 min each on 4 vCPUs (Intel Xeon).", "r²SCAN+U search for the lowest filling of the orbitals (56 atoms, 6 k-points, spin-polarised, light settings): 50 s on 16 vCPUs (Intel Xeon).", "r²SCAN+U relaxation, 4 runs (spin-polarised): from 2.6 min (28 atoms, 48 k-points, 2 steps) to 16 min (28 atoms, 48 k-points, 13 steps) on 16 vCPUs, summing to 33 min.", "r²SCAN+U single point with band energies, 4 runs (56 atoms, spin-polarised): from 2.5 min (12 k-points, bands at 16 k-points) to 21 min (48 k-points, bands at 59 k-points) on 16 vCPUs, summing to 33 min.", "r²SCAN+U+SOC single point with band energies (56 atoms, 12 k-points, bands at 16 k-points): 11 min on 32 vCPUs (AMD EPYC).", "Together these used 43 vCPU-hours."]}}